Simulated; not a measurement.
{"formula": "KBr", "space_group": "Fm-3m", "property": "the elastic constants, and the bulk, shear and Young's moduli", "method": {"name": "small strains, starting from the crystal as relaxed in PBE", "program": "our DFT code", "run_in": "PBE", "as_run": ["Our DFT code strained the relaxed crystal, in PBE."], "in_general": "The cell is strained slightly along each independent direction, its atoms are relaxed, and the elastic constants are read from the stresses, in the ground state's own method and magnetic order. The moduli are Hill's means for a dense polycrystal at 0 K. They say how a perfect crystal gives at first, and nothing of when it yields or breaks. Our DFT code, VASP or ABINIT gives the forces and stresses, and our own scripts fit the constants to them. Outside our DFT code they also relax the atoms, and they correct VASP's stress for its cutoff."}, "notes": ["Our DFT code strained the relaxed crystal, in PBE."], "structure": {"cell": {"a": 6.705}, "sites": [["K", "4a", 0, 0, 0], ["Br", "4b", 0.5, 0.5, 0.5]], "relaxed_in": "PBE", "starting_structure": "a measured one from the Crystallography Open Database"}, "values": {"bulk_modulus_in_GPa": 13, "shear_modulus_in_GPa": 8, "Young's_modulus_in_GPa": 19}, "notes_on_the_results": {"notes": ["Elastic constants in GPa (atoms relaxed under strains of about 1%): C₁₁ = 30.4, C₁₂ = 5.1, C₄₄ = 5.2.", "A polycrystal, by Hill's mean: bulk modulus 13.5 GPa, shear modulus 7.5 GPa, Young's modulus 19.0 GPa, Poisson's ratio 0.27."]}, "run_times": {"this_calculation": ["Our DFT code, PBE relaxation in a fixed cell for the elastic constants, 2 runs (2 atoms, 6×6×6 k-mesh, 1 step): 1 s each on 4 vCPUs (Intel Xeon)."]}}